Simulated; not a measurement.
{"series": "exchange with a surface group, as the face changes (reaction: SiH₄(g) + H* → SiH₃* + H₂(g); crystal: AlN; cover of the other sites: H)", "what_changes": "the face", "about": "These values are gathered from the members' own records, and the series may have further members that aren't given here. A pair of members is compared in the methods that have both. The methods disagree on it if two put it in opposite orders, each by more than any stated margin, and it's otherwise too close to tell if one is within that margin. Signs are counted likewise. A percentage is null where the mean size is within the margin. Agreement between methods doesn't show that they're right.", "quantities": [{"quantity": "the barrier from the lowest earlier minimum on the surface to the saddle, in eV"}, {"quantity": "the largest rise on the whole way from the reactants to the products, any desorption included, in eV"}, {"quantity": "the saddle's energy from the gas, in eV"}, {"quantity": "the adsorption energy, in eV", "methods_and_checks": ["Plane-wave PAW DFT on slabs in the DFT code, with no zero-point terms. A learned potential proposed the structures, r²SCAN+rVV10 converged them, and any other method is a single point on those. This sort of step hasn't been checked against measurements. Where 17 of our saddles' energies from the gas were set against experiments, mostly for small molecules on silicon and metals, r²SCAN+rVV10 was off by 0.38 eV on average (70% of their mean size), and too low in 16. On the same structures the error was 0.30 eV (55%) in rev-vdW-DF2, 0.28 eV (51%) in RPBE. RPBE has no dispersion term, so can put a state that dispersion binds, as it does a large adsorbed molecule, far too high. The methods' agreement is therefore also counted without it."], "members": [{"member": "(000-1), at a surface N atom, with one top atom in four uncovered", "r²SCAN+rVV10": -0.36, "HSE06-D3(BJ)": -0.51, "rev-vdW-DF2": -0.33, "RPBE": 0.09, "ωB97M-V": -0.43}, {"member": "(0001), at a surface Al atom, with one top atom in four uncovered", "r²SCAN+rVV10": -0.91, "HSE06-D3(BJ)": -1.0, "rev-vdW-DF2": -0.84, "RPBE": -0.32, "ωB97M-V": -0.95}, {"member": "(0001)-2×2 with N adatoms, at a surface N adatom", "note": "Its own record lists a doubt.", "r²SCAN+rVV10": -0.25, "HSE06-D3(BJ)": -0.35, "rev-vdW-DF2": -0.23, "RPBE": 0.11, "ωB97M-V": -0.3}], "agreement": {"margin": 0.03, "all methods but RPBE": {"on_each_member's_sign": {"agree": 3, "disagree": 0}, "on_each_pair's_order": {"agree": 3, "disagree": 0}}, "all methods": {"on_each_member's_sign": {"agree": 1, "disagree": 2}, "on_each_pair's_order": {"agree": 2, "disagree": 0, "too_close_to_tell": 1}}, "HSE06-D3(BJ) against r²SCAN+rVV10": {"on_each_member's_sign": {"agree": 3, "disagree": 0}, "on_each_pair's_order": {"agree": 3, "disagree": 0}, "mean_difference": -0.113, "mean_absolute_difference_as_percent_of_the_mean_size": 22.4, "mean_absolute_difference_in_changes_between_members_as_percent_of_their_mean_size": 9.1}, "rev-vdW-DF2 against r²SCAN+rVV10": {"on_each_member's_sign": {"agree": 3, "disagree": 0}, "on_each_pair's_order": {"agree": 3, "disagree": 0}, "mean_difference": 0.04, "mean_absolute_difference_as_percent_of_the_mean_size": 7.9, "mean_absolute_difference_in_changes_between_members_as_percent_of_their_mean_size": 7.6}, "ωB97M-V against r²SCAN+rVV10": {"on_each_member's_sign": {"agree": 3, "disagree": 0}, "on_each_pair's_order": {"agree": 3, "disagree": 0}, "mean_difference": -0.0533, "mean_absolute_difference_as_percent_of_the_mean_size": 10.5, "mean_absolute_difference_in_changes_between_members_as_percent_of_their_mean_size": 4.5}, "RPBE against r²SCAN+rVV10": {"on_each_member's_sign": {"agree": 1, "disagree": 2}, "on_each_pair's_order": {"agree": 2, "disagree": 0, "too_close_to_tell": 1}, "mean_difference": 0.467, "mean_absolute_difference_as_percent_of_the_mean_size": 92.1, "mean_absolute_difference_in_changes_between_members_as_percent_of_their_mean_size": 34.8}}}, {"quantity": "the reaction energy, in eV", "methods_and_checks": ["Plane-wave PAW DFT on slabs in the DFT code, with no zero-point terms. A learned potential proposed the structures, r²SCAN+rVV10 converged them, and any other method is a single point on those. This sort of step hasn't been checked against measurements. Where 17 of our saddles' energies from the gas were set against experiments, mostly for small molecules on silicon and metals, r²SCAN+rVV10 was off by 0.38 eV on average (70% of their mean size), and too low in 16. On the same structures the error was 0.30 eV (55%) in rev-vdW-DF2, 0.28 eV (51%) in RPBE. RPBE has no dispersion term, so can put a state that dispersion binds, as it does a large adsorbed molecule, far too high. The methods' agreement is therefore also counted without it."], "members": [{"member": "(000-1), at a surface N atom, with one top atom in four uncovered", "r²SCAN+rVV10": -0.5, "HSE06-D3(BJ)": -0.59, "rev-vdW-DF2": -0.46, "RPBE": 0.01, "ωB97M-V": -0.52}, {"member": "(0001), at a surface Al atom, with one top atom in four uncovered", "r²SCAN+rVV10": -0.39, "HSE06-D3(BJ)": -0.56, "rev-vdW-DF2": -0.39, "RPBE": -0.01, "ωB97M-V": -0.35}, {"member": "(0001)-2×2 with N adatoms, at a surface N adatom", "note": "Its own record lists a doubt.", "r²SCAN+rVV10": -0.53, "HSE06-D3(BJ)": -0.59, "rev-vdW-DF2": -0.5, "RPBE": -0.21, "ωB97M-V": -0.54}], "agreement": {"margin": 0.03, "all methods but RPBE": {"on_each_member's_sign": {"agree": 3, "disagree": 0}, "on_each_pair's_order": {"agree": 0, "disagree": 0, "too_close_to_tell": 3}}, "all methods": {"on_each_member's_sign": {"agree": 1, "disagree": 0, "too_close_to_tell": 2}, "on_each_pair's_order": {"agree": 0, "disagree": 0, "too_close_to_tell": 3}}, "HSE06-D3(BJ) against r²SCAN+rVV10": {"on_each_member's_sign": {"agree": 3, "disagree": 0}, "on_each_pair's_order": {"agree": 0, "disagree": 0, "too_close_to_tell": 3}, "mean_difference": -0.107, "mean_absolute_difference_as_percent_of_the_mean_size": 22.5, "mean_absolute_difference_in_changes_between_members_as_percent_of_their_mean_size": 78.6}, "rev-vdW-DF2 against r²SCAN+rVV10": {"on_each_member's_sign": {"agree": 3, "disagree": 0}, "on_each_pair's_order": {"agree": 2, "disagree": 0, "too_close_to_tell": 1}, "mean_difference": 0.0233, "mean_absolute_difference_as_percent_of_the_mean_size": 4.9, "mean_absolute_difference_in_changes_between_members_as_percent_of_their_mean_size": 28.6}, "ωB97M-V against r²SCAN+rVV10": {"on_each_member's_sign": {"agree": 3, "disagree": 0}, "on_each_pair's_order": {"agree": 2, "disagree": 0, "too_close_to_tell": 1}, "mean_difference": 0.00333, "mean_absolute_difference_as_percent_of_the_mean_size": 4.9, "mean_absolute_difference_in_changes_between_members_as_percent_of_their_mean_size": 42.9}, "RPBE against r²SCAN+rVV10": {"on_each_member's_sign": {"agree": 1, "disagree": 0, "too_close_to_tell": 2}, "on_each_pair's_order": {"agree": 1, "disagree": 0, "too_close_to_tell": 2}, "mean_difference": 0.403, "mean_absolute_difference_as_percent_of_the_mean_size": 85.2, "mean_absolute_difference_in_changes_between_members_as_percent_of_their_mean_size": 135.7}}}]}